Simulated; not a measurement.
{"formula": "MgPuBr6", "space_group": "P-31m", "property": "refractive index and optical absorption", "method": {"name": "r²SCAN+rVV10 by independent particles, moved to HSE06's gap, without excitons, local fields, phonons or spin–orbit coupling", "program": "dft", "known_error": "We have no test on magnets, and in our tests on 54 other crystals with direct gaps over 1.2 eV, it missed the refractive index measured below the gap by 3% on average."}, "notes": ["Spin–orbit coupling, which is left out, splits a partly filled f shell, and may change the gap and this spectrum markedly.", "The onsets share the error of HSE06's gap. We have no test on such magnets, and in our tests on four magnetic dioxides of actinides HSE06 missed the measured gap by 0.3 eV on average.", "The remaining notes are on the crystal's structure and ground state.", "A partly filled 5f shell has several states in r²SCAN, and a calculation can end in one that is up to 0.1 eV per atom above the lowest, with another gap and another ranking of the magnetic orders.", "r²SCAN puts the filled 5f levels of plutonium too high and the empty ones too low, so the real gap may be much wider than r²SCAN's, as it was by 1.5 to 2 eV in our tests of three dioxides.", "r²SCAN+rVV10 can choose the wrong magnetic order, or give one to a crystal that really has none."], "caution": "Some of these results are doubtful; see the notes after them.", "structure": {"cell": {"a": 6.624, "c": 6.872}, "sites": [["Mg", "1a", 0, 0, 0], ["Pu", "1b", 0, 0, 0.5], ["Br", "6k", 0.3182, 0, 0.2397]], "relaxed_in": "r²SCAN+rVV10", "starting_structure": "a calculated one from the Alexandria database"}, "values": {"refractive_index_at_long_wavelengths": 1.95, "electronic_permittivity": 3.81, "refractive_index_at_589_nm": 2.13, "refractive_index_at_589_nm_by_polarisation": {"across c": 2.01, "along c": 2.37}, "birefringence_at_long_wavelengths": 0.144, "birefringence_at_589_nm": 0.371, "abbe_number": null, "onset_of_direct_absorption_at_1_per_μm_eV": 2.1, "onset_above_band_gap_eV": 0.11, "onset_of_direct_absorption_at_10_per_μm_eV": 3.14, "direct_absorption_at_589_nm_per_μm": 1.2, "efficiency_of_an_ideal_solar_cell_0.5_μm_thick_by_direct_absorption_percent": 17.5}, "ground_state": {"method": "r²SCAN+rVV10", "program": "dft", "energy_above_hull_meV_per_atom": 48, "magnetic_order": "antiferromagnetic", "kind_of_order_is_decided_in_this_method": false}, "notes_on_the_results": {"notes": ["Every transition is moved up by 1.07 eV, which makes the least direct gap 2.04 eV, as in HSE06. The band gap in HSE06 is 1.99 eV, and without phonons nothing is absorbed between the two.", "The transition across r²SCAN+rVV10's least direct gap is forbidden or nearly so: its Kane energy 2|p|²/m is under 0.01 eV. No transition at that point up to 3.0 eV higher has a mean Kane energy of 1 eV.", "Some polarisation reaches 1 per μm at 2.07 eV, and at 2.45 eV all of them do, a spread of 0.38 eV. By axis, it is first reached at 2.44 eV across c and 2.07 eV along c. In between, the strongest absorption falls back to 1.9 per μm, at 2.44 eV.", "Up to 9 eV, the mean ε₂, smoothed by 0.1 eV, has peaks of 1.2 at 3.2 eV, 2.0 at 4.5 eV, 3.6 at 6.1 eV and 3.0 at 7.5 eV.", "Light of 589 nm lies above the direct gap, so the index there is the real part of a complex one, which we haven't tested and which can change fast with the wavelength. The mean index rises by 0.0972 from 656 to 486 nm, for an Abbe number of 11.7, which doesn't count, since the crystal absorbs at or near those wavelengths.", "Sunlight (AM1.5G) offers 14.8 mA/cm² above the band gap of 1.99 eV, of which a film 500 nm thick on a mirror, with no reflection at its front, absorbs 11.3 by direct transitions. With only the radiative loss of a perfect absorber with that gap, a film's efficiency would be 17.5%. That is as uncertain as the absorption near the edge.", "The shift exceeds the gap that it corrects, so the strength of the absorption near the edge is uncertain. Where that absorption is strong, the index is uncertain too, even at long wavelengths. In a magnet one shift for all transitions is crude, and those within an ion's own shell, which colour many such crystals, are missing. Local fields would lower the index and the absorption most for light polarised perpendicular to its chains. With Pu, spin–orbit coupling could lower the edge by anything from almost nothing to about 1.2 eV, and no value from this spectrum is corrected for that. If p, d or f levels of Pu form a band edge, spin–orbit coupling mixes them, which can brighten a weak or forbidden transition, though not one that parity forbids, and can shrink the spread between polarisations. r²SCAN+rVV10 misplaces the f levels of Pu, so the transitions from or to them are unreliable.", "The order of its spins splits polarisations that the given structure makes alike, so the spread of the onsets is unsure, and the birefringence may owe something to that order.", "The remaining notes are on the crystal's structure and ground state.", "The crystal's relaxation began in space group C2/m with 8 atoms in the primitive cell, and ended within 0.03 Å of the higher symmetry of space group P-31m.", "The ground state's moments on plutonium are the spins alone, without the orbital moments that spin–orbit coupling brings. The real moments on plutonium, and their order, may be quite different, or they may vanish.", "The magnetic order is undecided, since the states that were compared may fill their orbitals differently."]}, "run_times": {"this_property": ["HSE06 single point with band energies, 2 runs (16 atoms, 18 k-points, bands at 7 k-points, spin-polarised): 11 to 13 min each on 32 vCPUs (Intel Xeon).", "PBEsol+U single point, 2 runs (16 atoms, 9 k-points, spin-polarised): 24 s to 4.2 min each on 4 vCPUs (Intel Xeon).", "PBEsol+U search for the lowest filling of the orbitals (16 atoms, 9 k-points, spin-polarised, light settings): 6.8 min on 4 vCPUs (Intel Xeon).", "r²SCAN+rVV10 single point with independent-particle optics, 2 runs (16 atoms, 72 k-points, spin-polarised): 4.3 min (1 k-point for the optics, 51 empty bands) and 31 min (114 empty bands, k·p interpolation between the k-points) on 16 vCPUs.", "Together these used 23 vCPU-hours."]}}